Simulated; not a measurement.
{"material": "amorphous Si₈₈Zr₁₂ oxynitride with 80% N", "family": "silicate glasses and oxynitrides", "design": {"base": "Si", "second": "Zr", "second_percent": 12, "third": null, "third_percent": 0, "fourth": null, "fourth_percent": 0, "nitrogen": 80}, "nominal_atomic_percent": {"N": 47.06, "O": 11.76, "Si": 36.24, "Zr": 4.94}, "method": "One cell of this glass, which learned potentials quenched from the melt and DFT then relaxed. One cell's values scatter about the glass's. Springs kept the hot anions from pairing. So fast a quench leaves more disorder than a real glass has, and the composition may really crystallise or unmix. VASP then calculated the cells in r²SCAN+rVV10 at one k-point, without spin. A cell counts as relaxed if no force is over 0.15 eV/Å. A learned potential proposes how the ions follow a strain or a field, and directions in which it slides are pinned. That can leave one cell's modulus a fifth too high. The moduli are Voigt's averages, an upper bound. Neighbours are counted within 1.32 times the cation's usual distance to its three nearest anions, and their means are over the cations. The mean bond length averages each kind of bond's median. The formation energy is from the elements' crystals and molecules, whose runs had their own cutoff and k-meshes, with no correction. The electrons' responses are plain r²SCAN's. The spectrum is of independent electrons on a finer mesh, with the empty bands raised by HSE06's shift. Tauc's line is fitted where α is 30,000 to 200,000 per cm, and no gap is given where it ends well below the cells' lowest transitions. The index is at 633 nm, from ε∞ in a finite field, with that spectrum's dispersion.", "check_against_measurements": {"summary": "Against measurements on dense films and bulk glasses of oxides and oxynitrides, this method's mean error, and its root-mean-square error in a change, were: density 1% low and 5% (45 cases); Young's modulus 18% low and 21% (29 cases); index 1% high and 3% (34 cases); dielectric constant κ 3% low and 37% (76 cases); Tauc gap 13% low and 23% (31 cases, and 1 with no value). Over amorphous materials of all sorts, they were 1% high and 2% for 50 bond lengths, and 1% high and 13% for 53 coordination numbers. No formation energy or thermal conductivity was compared.", "properties": {"density": {"bar": "met", "least_change_taken_as_resolved": "12%"}, "Young's modulus": {"bar": "missed, with an error in a change of 21% (23% among films), against a bar of 11% and 64% for predicting no change", "least_change_taken_as_resolved": "26%"}, "refractive index": {"bar": "missed, with an error in a change of 4.1% among films, against a bar of 3.5% and 19% for predicting no change", "least_change_taken_as_resolved": "7%"}, "dielectric constant κ": {"bar": "missed, with an error in a change of 37% (45% among films), against a bar of 15% and 90% for predicting no change", "least_change_taken_as_resolved": "45%"}, "Tauc gap": {"bar": "missed, with an error in a change of 23%, against a bar of 9% and 39% for predicting no change", "least_change_taken_as_resolved": "26%"}, "mean bond length": {"bar": "missed, with an error in a change of 2.7% among films, against a bar of 2% and 22% for predicting no change", "least_change_taken_as_resolved": "4%"}, "mean coordination number": {"bar": "missed, with an error in a change of 13% (15% among films), against a bar of 10% and 69% for predicting no change", "least_change_taken_as_resolved": "17%"}}}, "atoms_in_the_cell": {"N": 48, "O": 12, "Si": 37, "Zr": 5}, "density_g_per_cm3": 3.288, "youngs_modulus_gpa": 219.685, "mean_coordination": 4.19, "mean_bond_length_angstrom": 1.781, "formation_energy_ev_per_atom": -1.513, "static_dielectric_constant": 9.022, "refractive_index": 2.031, "tauc_gap_ev": 4.072, "bulk_modulus_gpa": 153.369, "shear_modulus_gpa": 87.089, "electronic_dielectric_constant": 3.992, "hse06_gap_between_levels_at_gamma_ev": 4.302, "failures": [], "structure_from_the_learned_potential": {"cubic_cell_side_angstrom": 10.608, "positions_angstrom": {"N": [[8.912, 7.553, 2.165], [9.526, 5.288, 0.89], [4.589, 3.742, 1.96], [6.751, 8.267, 8.329], [2.67, 5.187, 8.551], [5.587, 3.142, 7.573], [0.95, 7.658, 2.186], [8.241, 5.411, 9.1], [10.371, 6.502, 4.657], [9.057, 7.573, 7.322], [5.226, 5.541, 3.86], [6.835, 5.297, 1.348], [0.261, 10.284, 5.872], [10.499, 3.587, 8.871], [9.677, 8.861, 4.145], [1.769, 7.119, 6.681], [5.629, 5.961, 9.589], [5.026, 8.717, 10.431], [9.096, 9.069, 9.785], [9.085, 4.838, 6.524], [3.195, 9.267, 1.685], [1.194, 10.361, 3.247], [3.019, 9.697, 6.661], [6.683, 6.27, 6.381], [5.266, 0.413, 1.145], [2.527, 4.339, 3.776], [9.926, 2.065, 6.636], [1.879, 1.65, 7.616], [4.83, 3.048, 4.781], [0.317, 0.699, 9.384], [0.727, 9.638, 0.484], [0.343, 6.265, 9.59], [0.853, 2.322, 2.317], [9.3, 1.146, 3.764], [6.824, 7.646, 3.877], [4.563, 9.947, 3.939], [1.569, 1.939, 4.937], [8.03, 5.193, 3.837], [10.301, 3.802, 4.177], [3.653, 5.151, 6.161], [6.639, 3.274, 10.194], [4.387, 7.506, 7.84], [3.31, 0.104, 9.351], [4.559, 0.915, 6.558], [5.693, 9.039, 5.878], [6.497, 1.909, 3.051], [3.448, 1.468, 2.775], [7.298, 10.007, 3.568]], "O": [[7.884, 2.008, 8.195], [2.15, 5.124, 0.679], [5.93, 0.825, 9.359], [8.421, 10.235, 7.324], [7.235, 1.473, 5.675], [8.736, 0.754, 0.615], [8.653, 3.194, 2.102], [2.74, 7.361, 10.35], [1.624, 8.866, 8.576], [4.453, 6.665, 1.608], [2.105, 2.598, 10.273], [1.071, 4.266, 6.362]], "Si": [[9.927, 2.605, 2.997], [10.372, 10.409, 4.237], [5.491, 7.62, 9.265], [9.831, 10.472, 10.426], [8.172, 8.54, 3.307], [8.226, 6.044, 7.426], [4.338, 10.066, 5.67], [3.224, 0.57, 7.642], [1.82, 1.344, 3.341], [0.806, 1.215, 6.308], [10.308, 7.445, 3.253], [4.902, 2.532, 3.137], [10.145, 3.684, 7.196], [8.328, 4.908, 2.064], [6.017, 9.083, 4.225], [9.841, 4.988, 9.841], [6.9, 5.008, 10.223], [5.266, 5.332, 2.125], [9.433, 5.106, 4.807], [5.895, 7.775, 6.921], [8.362, 8.848, 8.279], [1.974, 5.953, 9.918], [5.433, 2.282, 6.133], [2.187, 5.496, 6.93], [4.833, 10.462, 10.201], [3.839, 7.924, 0.808], [7.586, 1.02, 3.988], [4.162, 10.544, 2.364], [6.426, 2.342, 8.814], [6.693, 6.079, 4.527], [1.048, 2.238, 9.124], [1.62, 10.12, 9.637], [8.466, 1.198, 6.953], [2.761, 8.231, 7.503], [1.507, 9.227, 1.991], [3.987, 4.598, 4.622], [1.319, 3.644, 4.686]], "Zr": [[10.114, 7.544, 0.432], [6.996, 1.713, 1.009], [2.493, 3.435, 1.492], [10.594, 8.105, 6.099], [4.659, 5.037, 7.965]]}}, "structure_relaxed_by_dft": {"cubic_cell_side_angstrom": 10.602, "positions_angstrom": {"N": [[8.9, 7.546, 2.157], [9.529, 5.286, 0.894], [4.587, 3.742, 1.95], [6.753, 8.256, 8.33], [2.67, 5.177, 8.557], [5.58, 3.145, 7.572], [0.953, 7.652, 2.193], [8.235, 5.405, 9.095], [10.359, 6.508, 4.667], [9.052, 7.564, 7.32], [5.221, 5.538, 3.859], [6.83, 5.289, 1.349], [0.258, 10.276, 5.869], [10.496, 3.587, 8.866], [9.66, 8.857, 4.136], [1.753, 7.1, 6.695], [5.62, 5.956, 9.593], [5.037, 8.717, 10.439], [9.113, 9.057, 9.779], [9.079, 4.831, 6.52], [3.192, 9.269, 1.678], [1.192, 10.35, 3.248], [3.014, 9.687, 6.655], [6.68, 6.267, 6.373], [5.27, 0.416, 1.148], [2.531, 4.337, 3.781], [9.919, 2.058, 6.626], [1.878, 1.646, 7.614], [4.825, 3.048, 4.77], [0.321, 0.712, 9.39], [0.731, 9.637, 0.49], [0.342, 6.276, 9.58], [0.851, 2.311, 2.301], [9.295, 1.14, 3.746], [6.815, 7.642, 3.86], [4.565, 9.95, 3.936], [1.565, 1.936, 4.927], [8.028, 5.189, 3.837], [10.299, 3.801, 4.165], [3.65, 5.14, 6.172], [6.64, 3.271, 10.186], [4.382, 7.509, 7.841], [3.313, 0.105, 9.355], [4.556, 0.914, 6.556], [5.681, 9.023, 5.872], [6.491, 1.909, 3.043], [3.443, 1.472, 2.763], [7.291, 10.002, 3.566]], "O": [[7.88, 2.008, 8.179], [2.129, 5.138, 0.689], [5.933, 0.821, 9.351], [8.417, 10.223, 7.322], [7.237, 1.453, 5.663], [8.724, 0.736, 0.63], [8.65, 3.188, 2.095], [2.748, 7.362, 10.337], [1.614, 8.876, 8.567], [4.452, 6.659, 1.602], [2.127, 2.615, 10.26], [1.066, 4.26, 6.36]], "Si": [[9.926, 2.599, 2.989], [10.363, 10.4, 4.235], [5.491, 7.617, 9.27], [9.833, 10.47, 10.418], [8.161, 8.539, 3.29], [8.22, 6.038, 7.423], [4.335, 10.06, 5.667], [3.223, 0.57, 7.64], [1.817, 1.336, 3.334], [0.81, 1.214, 6.302], [10.297, 7.436, 3.252], [4.897, 2.531, 3.129], [10.126, 3.672, 7.195], [8.326, 4.904, 2.066], [6.013, 9.077, 4.222], [9.839, 4.99, 9.832], [6.895, 5.003, 10.217], [5.263, 5.329, 2.124], [9.432, 5.101, 4.807], [5.891, 7.768, 6.921], [8.36, 8.839, 8.279], [1.97, 5.956, 9.912], [5.404, 2.294, 6.135], [2.185, 5.483, 6.937], [4.838, 10.457, 10.201], [3.842, 7.925, 0.81], [7.583, 1.023, 3.977], [4.159, 10.543, 2.361], [6.426, 2.337, 8.804], [6.689, 6.078, 4.52], [1.056, 2.244, 9.119], [1.623, 10.123, 9.64], [8.464, 1.191, 6.939], [2.752, 8.222, 7.499], [1.506, 9.221, 1.992], [3.984, 4.605, 4.627], [1.319, 3.642, 4.681]], "Zr": [[10.125, 7.543, 0.444], [7.0, 1.723, 1.009], [2.488, 3.45, 1.497], [10.589, 8.105, 6.106], [4.66, 5.037, 7.971]]}}, "run_times": ["melt and quench on the learned potential PET-MAD-S 1.6 (with VASP's single points, to correct its pressure), 6 runs (102 atoms): 6,476 to 6,923 s each on 4 vCPUs (AMD EPYC).", "r²SCAN+rVV10 relaxation in VASP, 6 runs (102 atoms): 184 to 371 s each on 16 vCPUs (AMD EPYC, Intel Xeon).", "r²SCAN response to a field in VASP, 4 runs (102 atoms): 1,332 to 1,871 s each on 16 vCPUs (AMD EPYC, Intel Xeon).", "r²SCAN+rVV10 force constants in VASP, 4 runs (102 atoms): 438 to 684 s each on 16 vCPUs (AMD EPYC, Intel Xeon).", "r²SCAN+rVV10 elastic constants in VASP, 6 runs (102 atoms): 799 to 942 s each on 16 vCPUs (AMD EPYC).", "HSE06 levels in VASP, 4 runs (102 atoms): 92 to 187 s each on 16 vCPUs (AMD EPYC, Intel Xeon).", "r²SCAN optical spectrum in VASP, 4 runs (102 atoms): 299 to 755 s each on 16 vCPUs (AMD EPYC)."]}